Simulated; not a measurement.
{"formula": "Ba2PtH6", "space_group": "Cmce", "property": "lattice thermal conductivity", "of": {"temperature_K": 600}, "method": {"name": "the phonons' Boltzmann equation with three-phonon, four-phonon and isotope scattering, and wave-like tunnelling between branches, on forces from r²SCAN", "program": "The DFT code, phono3py 4.13 and FourPhonon 1.3, with our own scripts for the force constants", "known_error": "In our tests near 300 K, some in PBEsol, crystals that were too anharmonic for this method or had imaginary modes came out at 0.3 to 4 times the measured value."}, "notes": ["The crystal is taken as perfectly ordered, and any mixing of its elements on one kind of site, as in a solid solution, would usually lower the conductivity, and greatly if their masses differ widely.", "Wavevectors q are in the reciprocal axes of the conventional cell.", "The values leave out spin–orbit coupling.", "The remaining notes are on the crystal's structure and ground state.", "The gap in r²SCAN is typically 20 to 30% too narrow, by our tests."], "caution": "Some of these results are doubtful; see the notes after them.", "structure": {"cell": {"a": 14.505, "b": 5.991, "c": 5.992}, "sites": [["Ba", "8d", 0.3584, 0, 0], ["Pt", "4a", 0, 0, 0], ["H", "8d", 0.114, 0, 0], ["H", "8e", 0.25, 0.2502, 0.25], ["H", "8f", 0, 0.1965, 0.1965]], "relaxed_in": "r²SCAN", "starting_structure": "a calculated one from the Materials Project"}, "values": {"conductivity_W_per_m_K": null}, "ground_state": {"method": "r²SCAN", "program": "dft", "energy_above_hull_meV_per_atom": 0, "magnetic_order": "none"}, "notes_on_the_results": {"notes": ["The conductivity isn't settled, since in displacements as large as thermal motion's at 600 K the cubic forces are 31.9% of the harmonic ones, and we trust force constants of the lattice at rest only up to 30%. The fitted force constants give no imaginary phonon.", "The calculation gives its phonons a mean width of 18.3% of their frequencies, counting none as over 100%, which is too wide for the method, whose limit is 8%. That width may be the method's error, since the crystal has stiff bonds, with phonons up to 2049 cm⁻¹, and where such bonds swing, as in a molecular ion, this method can overstate four-phonon scattering. Without four-phonon scattering, whose calculated rates are unsure once they are so high, the mean width would be 4.9%. The solution itself came to 1.60 W/(m K), as a mean over directions. That and the figures below may be far off, and count as no values. In our tests, crystals that were too anharmonic mostly came out at 0.4 to 0.9 times their measured conductivities, but CuI at 4 times. The force constants were fitted to the forces in 78 randomly displaced supercells, with Born charges found by perturbation theory with r²SCAN.", "By direction, the solution came to 1.90 W/(m K) along a, 1.44 along b and 1.47 along c.", "The heat capacity is 2.20 MJ/(m³ K). In displacements as large as classical thermal motion's, the cubic forces are 32% of the harmonic ones. The strongest bonds set that figure, which says little of a loosely held atom. Over all the modes, most of which carry little heat, the phonons' widths are on average 18.3% of their frequencies, and would be 4.9% without four-phonon scattering. Four-phonon collisions make 20% of the scattering of those that carry the heat.", "Half of the heat is carried by phonons below 44 cm⁻¹, and nine tenths below 99, in a spectrum that reaches 2049 and whose widest gap runs from 1020 to 1550. Half is carried by free paths of over 6.9 nm, in modes that hold 1.9% of the heat capacity. Half is carried by phonons that are faster than 1.6 km/s, and half by those that live longer than 4.4 ps. These medians follow whichever modes still carry the heat, so more scattering can raise them.", "By frequency, in steps of 20 cm⁻¹ from zero, the shares of the heat are 15, 32, 20, 14, 10, 4 and 1%, with 5% above 140. By branch, counted from the lowest at each wavevector, the first 6 carry 19, 24, 18, 3, 2 and 1%, and the other 48 together 33%.", "These are the 8 modes with the largest shares of the heat on this mesh of 486 wavevectors, each with its number of equivalent wavevectors, its frequency, speed and lifetime, and their joint share: branch 3 at q = (1/3, 0, 0), ×2, 24 cm⁻¹, 3.0 km/s, 30 ps, 4.0%; branch 2 at q = (0, 0, 1/9), ×2, 13 cm⁻¹, 2.1 km/s, 83 ps, 4.0%; branch 2 at q = (0, 1/9, 0), ×2, 13 cm⁻¹, 2.0 km/s, 77 ps, 3.5%; branch 3 at q = (0, 1/9, 1/9), ×4, 30 cm⁻¹, 3.2 km/s, 10 ps, 2.0%; branch 1 at q = (1/3, 1/9, 1/9), ×8, 21 cm⁻¹, 1.7 km/s, 14 ps, 1.5%; branch 3 at q = (1/3, 1/9, 1/9), ×8, 38 cm⁻¹, 3.0 km/s, 4.5 ps, 1.5%; branch 1 at q = (1/3, 0, 1/9), ×4, 17 cm⁻¹, 1.7 km/s, 24 ps, 1.5%; branch 1 at q = (1/3, 1/9, 0), ×4, 17 cm⁻¹, 1.7 km/s, 22 ps, 1.5%. The modes nearest Γ also stand for the longer waves that the mesh misses, so their shares, and those of the lowest frequencies, depend on the mesh. The four-phonon rates are sampled at random, so the lifetime and share of a mode that is scattered mostly that way can be far off.", "It would be 22% higher without four-phonon scattering, the same with one isotope of each element, and the same by relaxation times. Tunnelling between modes gives 40% of it, or 0.64 W/(m K), which is left out of the shares of the heat above. Our own correction for the longest sound waves, which phono3py's mesh samples poorly, gives 7% of the conductivity. In grains of 100 nm, whose walls scatter every phonon, it is 1.45 W/(m K), or 91% as much. That includes 0.64 W/(m K) of tunnelling, which was calculated again with the walls' scattering added to the modes' widths. Of the heat in those grains, tunnelling aside, half is carried below 48 cm⁻¹ and nine tenths below 107, and the lowest three branches carry 55%. With tunnelling, the conductivity within such a grain is 1.75 W/(m K) along a, 1.29 along b and 1.31 along c. Tunnelling isn't calculated again for the mean values without four-phonon scattering and with one isotope of each element, but is held at 0.64 W/(m K).", "By the fitted force constants, the lowest optical mode at Γ is 50 cm⁻¹, moving the atoms mostly along b, with 91% of its kinetic energy on Pt; and the lowest mode of the waves that double the cell, at the zone-boundary point q = (1, 0, 0), is 41 cm⁻¹, moving the atoms mostly along c, with 99% of its kinetic energy on Ba. A mode can be low because its atoms are heavy, so these shares needn't show which atom is held most loosely.", "At 600 K its phonons are strongly damped. Heat then also shifts their frequencies, which is left out, and can change the value by a third or more. The widths and the four-phonon share may be too high, and the conductivity too low, since the crystal has stiff bonds, with phonons up to 2049 cm⁻¹, and where such bonds swing, as in a molecular ion, this method can overstate four-phonon scattering. Hydrogen's zero-point motion is large, and its effect on the force constants is left out. In our test, r²SCAN gave LiH 1.5 times its measured conductivity, and NaH 3 times a pressed pellet's.", "A separate calculation of its harmonic spectrum, by frozen waves, found no imaginary mode at its own wavevectors."]}, "run_times": {"this_property": ["Drawing of randomly displaced supercells: 3 s on 4 vCPUs (AMD EPYC).", "r²SCAN single point, 82 runs: from 7 s (54 atoms, 2×2×2 k-mesh) to 26 s (90 atoms, 18 k-points) on 16 vCPUs (AMD EPYC), summing to 15 min.", "r²SCAN DFPT permittivity and Born charges with their ground state (18 atoms, 75 k-points, 6×6×6 k-mesh for the density and further k-points of its own for the field's response): 42 s on 16 vCPUs (AMD EPYC).", "phono3py and FourPhonon, phonon Boltzmann transport with three-phonon scattering and randomly sampled four-phonon processes, after a fit of force constants to given forces (18 atoms, 486 three-phonon q-points): 5.8 min on 16 vCPUs (AMD EPYC).", "Together these used 5.8 vCPU-hours."]}}